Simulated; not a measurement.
{"formula": "CaMnB4", "space_group": "Pbam", "property": "Bader charges", "method": {"name": "r²SCAN, with Bader's analysis of the density", "program": "our DFT code", "known_error": "In our tests on over 100 crystals, our DFT code's and VASP's mean charges of an element differed by 0.01 e in the median, and by about 0.3 e at most, in perchlorates, where our DFT code's match a calculation with all the electrons."}, "notes": ["Sites are numbered by element in the order of the structure's list, and are given only where an element's atoms differ by 0.05 e or more.", "A Bader charge is not an oxidation state: in a salt it's usually smaller, and in an alloy it also counts how the atoms share the space.", "Our own script averages the atoms' charges, and gives any maximum of the density on a bond between two like atoms of a non-metal or metalloid to those atoms.", "Electrons between the atoms, as in an electride, count as an atom's unless the density has a maximum there.", "The remaining notes are on the crystal's structure and ground state.", "r²SCAN can give a metal moments that are too large, or that the real one lacks, and can choose the wrong order."], "structure": {"cell": {"a": 5.965, "b": 11.544, "c": 3.368}, "sites": [["Ca", "4g", 0.1243, 0.1515, 0], ["Mn", "4g", 0.1291, 0.4149, 0], ["B", "4h", 0.0257, 0.69, 0.5], ["B", "4h", 0.1128, 0.5463, 0.5], ["B", "4h", 0.1389, 0.9682, 0.5], ["B", "4h", 0.2194, 0.8164, 0.5]], "relaxed_in": "r²SCAN", "starting_structure": "a calculated one from the Alexandria database"}, "values": {"mean_charges_e": {"Ca": 1.35, "Mn": 0.77, "B": -0.53}, "charges_of_unlike_sites_e": {"B1": -0.5, "B2": -0.6, "B3": -0.47, "B4": -0.55}, "mean_basin_volumes_Å3": {"Ca": 10.6, "Mn": 9.8, "B": 9.4}}, "ground_state": {"method": "r²SCAN", "program": "our DFT code", "energy_above_hull_meV_per_atom": 10, "magnetic_order": "antiferromagnetic"}, "run_times": {"this_property": ["Our DFT code, r²SCAN single point with Bader charges (24 atoms, 360 k-points, spin-polarised): 2.0 min on 16 vCPUs (Intel Xeon)."]}}